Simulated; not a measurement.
{"formula": "CsNaTiO3", "space_group": "Cmcm", "property": "band gap under pressure", "method": {"name": "r²SCAN, from cells of slightly less and more volume with the shape and atoms relaxed, at 0 K", "program": "dft", "known_error": "In our tests of r²SCAN on nine mostly stiff crystals without moments, the gap's dE/d ln V was on average 1.0 eV from the measured one and its dE/dP 7 meV per GPa, though a soft crystal's error per GPa can be many times that."}, "notes": ["The remaining notes are on the crystal's structure and ground state.", "In a wide-gap oxide of Ti, V, Nb, Ta, Mo or W, the gap in r²SCAN is typically 0 to 15% below the measured edge of absorption, by our tests."], "caution": "Some of these results are doubtful; see the notes after them.", "values": {"gap_slope_with_pressure_meV_per_GPa": -1.7, "gap_slope_with_log_volume_eV": 0.09, "least_direct_gap_slope_with_log_volume_eV": -0.36, "hydrostatic_bulk_modulus_GPa": 55.2}, "structure": {"cell": {"a": 6.007, "b": 11.207, "c": 5.627}, "sites": [["Cs", "4c", 0, 0.2317, 0.25], ["Na", "4c", 0, 0.9265, 0.25], ["Ti", "4c", 0, 0.5484, 0.25], ["O", "4c", 0, 0.7045, 0.25], ["O", "8e", 0.2885, 0, 0]], "relaxed_in": "r²SCAN", "starting_structure": "a calculated one from the Materials Project"}, "ground_state": {"method": "r²SCAN", "program": "dft", "energy_above_hull_meV_per_atom": 0, "band_gap_eV": 3.94, "magnetic_order": "none"}, "notes_on_the_results": {"notes": ["With 2% less and more volume (steps of 0.02 in ln V), and the shape and atoms relaxed, the pressure changes by +1.20 and −1.01 GPa, which is a bulk modulus of 55.2 GPa. Each 1% of volume changes a by 0.24%, b by 0.65% and c by 0.11%.", "The r²SCAN gap changes by −3 meV when squeezed and by +1 meV when stretched, so dE/d ln V is 0.09 eV and dE/dP is −1.7 meV per GPa. The two sides differ, so that slope is rough.", "The least direct gap changes by +7 meV when squeezed and by −8 meV when stretched, so its dE/d ln V is −0.36 eV and its dE/dP is 6.6 meV per GPa.", "A slope of under 1 eV in the volume is within the method's error, so even its sign is unsure."]}, "run_times": {"this_property": ["r²SCAN relaxation in a fixed cell, 8 runs (12 atoms, 192 k-points): from 8 s (1 step) to 23 s (4 steps) on 16 vCPUs (Intel Xeon), summing to 2.0 min.", "r²SCAN single point with band energies, 3 runs (12 atoms, 48 k-points, bands at 35 k-points): 19 to 21 s each on 4 vCPUs (Intel Xeon), summing to 59 s.", "Together these used 36 vCPU-minutes."]}}